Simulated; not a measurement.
{"formula": "Sc4CoIr2", "space_group": "R-3m", "property": "electron–phonon coupling and superconductivity", "method": {"name": "An attempt at harmonic phonons and their coupling to the electrons by linear response in r²SCAN, without spin–orbit coupling, and then at the isotropic Eliashberg equations, with an assumed μ* of 0.13, the conventional value (arXiv:cond-mat/9604124), which we take at the phonons' root mean square energy", "program": "dft", "known_error": "In our tests on 39 superconductors it gave 0.3 to 5.5 times the measured transition temperature, and typically 1.3 times, on 20 its λ was typically 1.5 times the value inferred from experiment, and a few metals that hardly superconduct, or don't, got transitions of up to 12 K."}, "notes": ["Spin–orbit coupling is left out, which may matter with Ir.", "The remaining notes are on the crystal's structure and ground state.", "r²SCAN puts the magnetic metals Cr, Fe and Co too low in energy beside many of their compounds, so one that has been made can seem unstable, most of all where that element is among its competing phases.", "r²SCAN can give a metal moments that are too large, or that the real one lacks, and can choose the wrong order."], "caution": "Some of these results are doubtful; see the notes after them.", "structure": {"cell": {"a": 4.502, "c": 21.918}, "sites": [["Sc", "6c", 0, 0, 0.126], ["Sc", "6c", 0, 0, 0.3768], ["Co", "3a", 0, 0, 0], ["Ir", "6c", 0, 0, 0.252]], "relaxed_in": "r²SCAN", "starting_structure": "a calculated one from the Alexandria database"}, "values": {"electron_phonon_coupling_lambda": null, "superconducting_temperature_K": null}, "ground_state": {"method": "r²SCAN", "program": "dft", "energy_above_hull_meV_per_atom": 50, "magnetic_order": "antiferromagnetic"}, "notes_on_the_results": {"notes": ["No value is given. The ground state has moments, which a run in PBEsol didn't keep, and this calculation is of the crystal without them.", "The run's numbers follow all the same. They may be far off.", "The DFT code relaxed the crystal again in r²SCAN, where its volume is 1.0% smaller. Linear response gave its harmonic phonons and their coupling to the electrons, on a mesh that stands for a supercell 13 Å wide. The electrons' smearing of 0.4 eV, with which the phonons were calculated, can hide a weak charge-density wave. For the sums over the Fermi surface, the phonons and their coupling were interpolated onto a much denser mesh.", "Coupling: λ = 0.28, with 0.58 states per eV per atom at r²SCAN's Fermi level. The phonons that couple have a logarithmic mean of 16.0 meV and a root mean square of 21.0 meV, so λ⟨ω²⟩ = 123 meV². That product goes inversely as the mass of the atoms that move, so it weighs light atoms most, and compares the strength of scattering only between crystals of like masses. The highest phonon is 37.8 meV.", "Phonons under 17.4 meV give half of λ. By wavevector, the 44% of the zone that couples most strongly gives half. The three lowest of the 21 branches give 31%. By the atoms that move, Sc gives 0.15, Co gives 0.03 and Ir gives 0.10.", "Transition: the isotropic Eliashberg equations give none down to 0.1 K with an assumed repulsion of μ* = 0.13, or even 0.10.", "The coupling makes the electrons 1 + λ = 1.28 times as heavy, and with that their heat capacity over the temperature is γ = 12.32 mJ/(mol K²) per formula unit. The bands alone give a plasma energy of E = 3.7 eV and a Fermi speed of v = 0.40 × 10⁶ m/s, in the mean over directions. With no isotropic transition, no gap, penetration depth or coherence length is given.", "With an eighth of the points on the mesh for the Fermi surface, λ comes out 1% higher. The full mesh's density of states is within 3% of the converged one. The phonons' own mesh wasn't refined. At q = (0, 0, 1.5) and q = (0.5, 0, 0.5) in the reciprocal axes of the cell that is given, where a distortion would double the primitive cell, the phonons are merely interpolated, so an instability there could be missed.", "The remaining notes are on the crystal's structure and ground state.", "In its magnetic order, a distortion strains the crystal by up to 0.5%, which is averaged out in the structure that is given.", "Spin–orbit coupling takes the ground state's density of states at the Fermi level from 0.56 to 0.67 per eV per atom."]}, "run_times": {"this_property": ["r²SCAN single point, 2 runs (7 atoms): 8 s (108 k-points) and 8 s (864 k-points) on 4 vCPUs.", "r²SCAN relaxation (7 atoms, 320 k-points, 6 steps): 9 s on 4 vCPUs (AMD EPYC).", "r²SCAN DFPT electron–phonon coupling with its ground state, Boltzmann resistivity and Eliashberg equations (7 atoms, 432 k-points, 16-point q-mesh, 8,192-point fine k- and q-mesh): 7.2 min on 60 vCPUs (Intel Xeon).", "Together these used 7.2 vCPU-hours."]}}